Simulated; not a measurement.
{"formula": "CoIr2Ga3", "space_group": "P4/mmm", "property": "altermagnetism and spin splitting", "method": {"name": "r²SCAN", "program": "dft", "known_error": "Its classing of a given order agreed with a second analysis for all 137 antiferromagnets in our tests, so it is as sure as the calculated order and structure."}, "notes": ["The values leave out spin–orbit coupling.", "The remaining notes are on the crystal's structure and ground state.", "r²SCAN puts the magnetic metals Cr, Fe and Co too low in energy beside many of their compounds, so one that has been made can seem unstable, most of all where that element is among its competing phases.", "r²SCAN can give a metal moments that are too large, or that the real one lacks, and can choose the wrong order."], "caution": "The crystal's structure or ground state is in some doubt; see the notes after the results.", "structure": {"cell": {"a": 2.966, "c": 8.985}, "sites": [["Co", "1a", 0, 0, 0], ["Ir", "2g", 0, 0, 0.3279], ["Ga", "1d", 0.5, 0.5, 0.5], ["Ga", "2h", 0.5, 0.5, 0.1511]], "relaxed_in": "r²SCAN", "starting_structure": "a calculated one from the Alexandria database"}, "values": {"is_altermagnet": false, "largest_spin_moment_within_a_sphere_μB": 1.07}, "ground_state": {"method": "r²SCAN", "program": "dft", "energy_above_hull_meV_per_atom": 53, "magnetic_order": "antiferromagnetic", "kind_of_order_is_decided_in_this_method": false}, "notes_on_the_results": {"notes": ["In the calculated order, spins are parallel out to 8.90 Å, and opposed in all of the Co–Co pairs at 8.99 Å and in none at 9.38 Å. The real crystal's pattern can be another.", "It isn't an altermagnet, since a translation takes one spin's atoms to the other's, which makes the two spins' bands the same at every k-point. None of the orders that were searched is one.", "The remaining notes are on the crystal's structure and ground state.", "The magnetic order is undecided, since the lowest states are too close to rank with confidence."]}}